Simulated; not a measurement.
{"film": "amorphous Ga–Zn oxide (Ga:Zn = 1:5)", "defect": "one H in an oxygen vacancy", "method": "Plane-wave PAW DFT in VASP 6.6.1, with the potentials In_d, Ga_d_GW, Zn, O and H, at 450 eV, in a periodic amorphous cell of about 72 metal atoms, made self-consistent at the one k-point (¼, ¼, ¼). Each run begins with a rough one in PBEsol, which in a charged cell gives a BRMIX warning, as it starts from neutral atoms. Every run is a single point at a structure that r²SCAN relaxed in our DFT code, in a cell that a learned potential had quenched. A defect's structure is a minimum from a search about one site. It needn't be the lowest there, nor its charge the stable one. The cell has one defect for about 100 O, and a uniform background cancels any charge. Its O are matched to the perfect film's by the least movement, which also names any vacant site, and a distance from the defect is from the nearest of that site and its H. r²SCAN and LAK are meta-GGAs, and HSE06 is a screened hybrid. A hyperfine coupling, as ESR or ENDOR sees it, is between the cell's one unpaired electron and a nucleus, with the atoms at rest, scalar relativity and no spin–orbit coupling. It has an isotropic (Fermi contact) part and a dipolar one, and its principal values include both. The core's polarisation is included for O, and left out for the metals. The nuclear g-factors are 5.586 for ¹H, −0.758 for ¹⁷O, 1.231 for ¹¹⁵In, 1.344 for ⁶⁹Ga and 0.350 for ⁶⁷Zn, from PySCF's table. An atom's spin is that within its own sphere, so the atoms' spins add up to less than one, and H's small sphere holds only about 37% of a neutral H atom's. The spread is the share of the atoms over which the spin lies, by the participation ratio of their spins' sizes. The pattern's standard deviation is that in field of all the ESR lines together, resolved splittings included, from the couplings of all the cell's In, Ga and H, taken as those isotopes, over all directions, at a g of 2 and in a much greater field. It isn't one line's width, and where one nucleus gives most of it, ESR may see separate lines. In, Ga and Zn count as bonded to O within 2.65, 2.35 and 2.5 Å, and to H within 2.45, 2.2 and 2.25, and H to O within 1.3.", "film's_making": "The film is modelled by 7 cubic, periodic and stoichiometric cells of 150 atoms, with no surface and no hydrogen of their own. A learned potential cooled each from a melt, at 30 K/ps from 1,900 to 700 K, at no pressure. Most compositions were cooled more slowly, but those like this one then tend to crystallise. 1 more of this film's cells was dropped for beginning to crystallise. r²SCAN relaxed the cells to zero pressure, though a cube keeps a shear stress of about 1 GPa, and aged them: it put a vacancy (neutral, and +2) or a proton at each O, or a hydride beside each metal atom, relaxed, undid that and relaxed again, and kept any form that was over 0.04 eV lower with no O–O or metal–metal bond. A wider search can still find lower ones. A sputtered or ALD film isn't made so, and its structure may differ.", "known_errors": "Such a form is almost never the stable one, and many sites have none. Of about 2,100, 99% lay over the mean of the two neighbouring charges in HSE06, and a neutral H atom by 1.7 to 3.2 eV. In eight small radicals in r²SCAN, each element's largest principal values were on average within 3% of those of PySCF with all electrons. In another, whose spin lies in a p orbital of O, r²SCAN's isotropic part there was 50% too large, and HSE06's 4%. At a Zn with spin in its d shell, the core's term that is left out can exceed the isotropic coupling. In six defects' cells in r²SCAN, four k-points moved the largest isotropic coupling by at most 3%, though in three the gap closed, so a larger cell, which wasn't tried, might not hold the electron so. LAK's and HSE06's values are at r²SCAN's structure, and would differ at their own. No second code has repeated a film.", "lab_check": "Against the largest principal values at ten nuclei, of interstitial Zn in ZnSe, H in CaF₂, muonium in MgO and the radicals ZnH, GaO and InO, HSE06's median miss was 5%, with eight within 30%, which passes our bars of 15% and three quarters. r²SCAN's was 5%, and LAK's 6%. But the only Ga and In among them, in GaO and InO, were 46 and 68% too small in HSE06, 30 and 44% in r²SCAN, and 10 and 12% in LAK. We found no measured coupling of a vacancy, or in a film.", "series": "Hyperfine couplings: single H atoms in oxygen vacancies in amorphous Ga–Zn oxide (Ga:Zn = 1:5)", "cell": {"name": "cell 3, site 84", "atoms_with_no_defect": "Ga12 Zn60 O78", "side_Å": 12.41, "film's_density_g/cm³": 5.27}, "charge": "0", "hydrogen_is": "H on metal", "metals_about_the_vacant_site_in_the_perfect_film": "Ga2Zn", "atoms_within_4_Å_of_the_defect_or_described_below,_by_their_numbers_in_this_cell,_xyz_in_Å": "the vacant site: -0.14 0.05 0.02; H 149: 0.00 0.00 0.00; Ga 4: 0.25 -0.46 -1.53; Zn 31: 1.30 1.17 0.78; O 132: 0.71 1.09 -2.45; O 106: 0.53 0.83 2.60; O 108: 1.56 -1.78 -1.47; O 94: -1.27 -1.50 2.11; Ga 9: -2.62 -0.47 1.34; O 90: 2.84 -0.03 0.44; O 112: -1.28 -0.82 -2.50; Zn 59: 2.14 -1.91 0.45; O 91: -2.32 1.34 1.66; O 86: 1.20 3.01 0.20; O 114: -3.31 -0.75 -0.27; Zn 24: -2.42 2.43 0.00; Ga 3: 0.32 -1.05 3.17; Zn 54: 0.33 2.95 -1.60; Ga 5: -3.03 -0.40 -2.01; O 142: 2.00 -1.53 2.54; Zn 20: -1.16 1.54 3.26; Zn 42: -1.20 1.35 -3.54; Zn 36: -5.87 3.01 -0.89; Zn 21: 2.71 4.34 0.08; O 140: -4.16 3.10 -0.10", "about_this_form": ["In r²SCAN this form's highest filled level lies over the conduction edge or within 0.3 eV of it, so in a larger cell the band may take its electrons."], "electrons": "one more than O²⁻, OH⁻, H⁻ and H₂ need", "spin's_spread": {"r²SCAN": 0.042, "LAK": 0.04, "HSE06": 0.032}, "atom_with_the_most_spin_in_its_sphere": {"r²SCAN": "Zn 24", "LAK": "Zn 24", "HSE06": "Zn 24"}, "nuclei,_which_are_any_H_and_the_atoms_with_the_most_spin_or_contact_density": [{"nucleus": "¹H of atom 149", "neighbours_(and_how_many_O_each_metal_has)": "Ga at 1.61 Å (3 O), Zn at 1.92 Å (3 O); nearest O at 2.77 and 2.78 Å", "spin_in_s,_p_and_d": {"r²SCAN": "0.005 0.000 0.000", "LAK": "0.005 0.000 0.000", "HSE06": "0.004 0.000 0.000"}, "isotropic_coupling_MHz": {"r²SCAN": 20.5, "LAK": 19.6, "HSE06": 16.3}, "principal_values_MHz": {"r²SCAN": [18.6, 18.9, 24.0], "LAK": [17.8, 18.0, 23.1], "HSE06": [14.0, 14.3, 20.4]}}, {"nucleus": "⁶⁷Zn of atom 24", "neighbours": "O at 1.87 and 1.99 Å; nearest metal Zn at 2.98 Å", "from_the_defect_Å": 3.3, "in_the_perfect_film": "O at 1.85, 1.95, 2.20, 2.25 and 2.32 Å; nearest metal Zn at 2.69 Å", "moved_from_there_Å": 2.42, "spin_in_s,_p_and_d": {"r²SCAN": "0.138 0.061 -0.004", "LAK": "0.147 0.065 -0.005", "HSE06": "0.148 0.061 -0.001"}, "isotropic_coupling_MHz": {"r²SCAN": 640, "LAK": 656, "HSE06": 668}, "principal_values_MHz": {"r²SCAN": [632, 633, 657], "LAK": [647, 647, 674], "HSE06": [658, 659, 686]}}, {"nucleus": "¹⁷O of atom 91", "neighbours_(and_how_many_O_each_metal_has)": "Ga at 1.86 Å (4 O), Zn at 1.99 Å (4 O), Zn at 1.99 Å (2 O), Zn at 2.14 Å (5 O)", "from_the_defect_Å": 3.02, "in_the_perfect_film": "Ga at 1.84 Å (4 O), Zn at 1.94 Å (4 O), Zn at 2.08 Å (5 O), Zn at 2.32 Å (5 O)", "moved_from_there_Å": 0.1, "spin_in_s,_p_and_d": {"r²SCAN": "0.007 0.030 0.000", "LAK": "0.007 0.036 0.000", "HSE06": "0.008 0.030 0.000"}, "isotropic_coupling_MHz": {"r²SCAN": -68.9, "LAK": -69.7, "HSE06": -74.2}, "principal_values_MHz": {"r²SCAN": [-62.9, -63.1, -80.8], "LAK": [-63.0, -63.2, -82.9], "HSE06": [-67.8, -68.2, -86.7]}}, {"nucleus": "¹⁷O of atom 140", "neighbours_(and_how_many_O_each_metal_has)": "Zn at 1.87 Å (2 O), Zn at 1.89 Å (4 O), Zn at 1.89 Å (4 O)", "from_the_defect_Å": 5.05, "in_the_perfect_film": "Zn at 1.85 Å (5 O), Zn at 1.88 Å (4 O), Zn at 1.88 Å (4 O)", "moved_from_there_Å": 0.64, "spin_in_s,_p_and_d": {"r²SCAN": "0.006 0.026 0.000", "LAK": "0.006 0.033 0.000", "HSE06": "0.007 0.026 0.000"}, "isotropic_coupling_MHz": {"r²SCAN": -55.6, "LAK": -57.0, "HSE06": -58.5}, "principal_values_MHz": {"r²SCAN": [-49.7, -50.0, -67.1], "LAK": [-50.6, -50.9, -69.5], "HSE06": [-52.5, -52.9, -70.2]}}, {"nucleus": "⁶⁷Zn of atom 54", "neighbours": "O at 2.00, 2.00, 2.03 and 2.08 Å; nearest metal Zn at 2.91 Å", "from_the_defect_Å": 3.36, "in_the_perfect_film": "O at 1.96, 1.97, 2.02 and 2.06 Å; nearest metal Zn at 2.90 Å", "moved_from_there_Å": 0.17, "spin_in_s,_p_and_d": {"r²SCAN": "0.010 0.008 0.011", "LAK": "0.008 0.007 0.012", "HSE06": "0.012 0.010 0.009"}, "isotropic_coupling_MHz": {"r²SCAN": 46.8, "LAK": 34.3, "HSE06": 52.8}, "principal_values_MHz": {"r²SCAN": [42.7, 46.4, 51.2], "LAK": [30.1, 33.9, 39.0], "HSE06": [48.7, 51.9, 57.7]}}, {"nucleus": "⁶⁷Zn of atom 36", "neighbours": "O at 1.89, 1.94, 1.97 and 2.22 Å; nearest metal Zn at 2.92 Å", "from_the_defect_Å": 6.52, "in_the_perfect_film": "O at 1.88, 1.97, 1.97 and 2.12 Å; nearest metal Zn at 2.88 Å", "moved_from_there_Å": 0.26, "spin_in_s,_p_and_d": {"r²SCAN": "0.004 0.002 0.001", "LAK": "0.004 0.002 0.001", "HSE06": "0.004 0.002 0.001"}, "isotropic_coupling_MHz": {"r²SCAN": 17.8, "LAK": 15.4, "HSE06": 16.2}, "principal_values_MHz": {"r²SCAN": [17.1, 17.6, 18.6], "LAK": [14.7, 15.2, 16.3], "HSE06": [15.6, 15.9, 17.0]}}, {"nucleus": "⁶⁷Zn of atom 21", "neighbours": "O at 1.95, 2.01, 2.03 and 2.15 Å; nearest metal Zn at 2.73 Å", "from_the_defect_Å": 5.11, "in_the_perfect_film": "O at 1.98, 2.03, 2.09, 2.18 and 2.30 Å; nearest metal Zn at 2.77 Å", "moved_from_there_Å": 0.14, "spin_in_s,_p_and_d": {"r²SCAN": "0.004 0.002 0.000", "LAK": "0.003 0.002 0.000", "HSE06": "0.003 0.002 0.000"}, "isotropic_coupling_MHz": {"r²SCAN": 16.7, "LAK": 14.1, "HSE06": 14.7}, "principal_values_MHz": {"r²SCAN": [16.3, 16.4, 17.4], "LAK": [13.7, 13.8, 14.8], "HSE06": [14.4, 14.4, 15.3]}}], "ESR_pattern's_standard_deviation_mT": {"whole": {"r²SCAN": 1.9, "LAK": 1.5, "HSE06": 1.5}, "without_the_nucleus_that_adds_most": {"r²SCAN": 1.5, "LAK": 1.2, "HSE06": 1.1}}, "run_times": ["r²SCAN single point with spin, and hyperfine couplings, in VASP (150 atoms): 801 s on 16 vCPUs (Intel Xeon).", "LAK single point with spin, and hyperfine couplings, in VASP (150 atoms): 1,478 s on 16 vCPUs (AMD EPYC).", "HSE06 single point with spin, and hyperfine couplings, in VASP (150 atoms): 2,898 s on 32 vCPUs (AMD EPYC)."]}